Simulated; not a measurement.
{"formula": "Mn3SiS2F6", "space_group": "C2", "property": "band gap", "method": {"name": "HSE06, without phonons or spin–orbit coupling", "program": "dft", "known_error": "We have no test on such salts of divalent manganese, and in our tests on ten ionic halides without moments, to which it gave 4 to 6 eV, HSE06 was 1.1 to 2.6 eV narrower than the measured band gap."}, "notes": ["Those differ slightly, which adds to the error of any difference between the runs, and can by itself fail a check.", "Whether the gap is direct is judged in the zone of the magnetic cell, which is twice as large as the crystal's primitive cell and folds its bands.", "Excitations within a partly filled d shell can absorb light far below this gap.", "The remaining notes are on the crystal's structure and ground state.", "r²SCAN+U can choose the wrong magnetic order, or give one to a crystal that really has none."], "values": {"band_gap_eV": 4.07, "gap_type": "indirect", "least_direct_gap_eV": 4.14, "sizes_of_the_largest_moments_within_atomic_spheres_μB": {"Mn": 4.31}}, "structure": {"cell": {"a": 12.773, "b": 6.106, "c": 4.381, "beta": 94.23}, "sites": [["Mn", "2a", 0, 0, 0], ["Mn", "4c", 0.2402, 0.1722, 0.7334], ["Si", "2b", 0, 0.5191, 0.5], ["S", "4c", 0.1829, 0.0309, 0.2181], ["F", "4c", 0.0531, 0.7182, 0.7335], ["F", "4c", 0.0545, 0.3184, 0.7317], ["F", "4c", 0.1086, 0.518, 0.3042]], "relaxed_in": "r²SCAN+U (U = 1.7 eV on Mn)", "starting_structure": "a calculated one from the Open Quantum Materials Database"}, "ground_state": {"method": "r²SCAN+U", "program": "dft", "energy_above_hull_meV_per_atom": 59, "band_gap_eV": 3.38, "magnetic_order": "antiferromagnetic"}, "notes_on_the_results": {"notes": ["The remaining notes are on the crystal's structure and ground state.", "The crystal's relaxation began in space group P-3m1 with 12 atoms in the primitive cell, and didn't keep that symmetry."]}, "run_times": {"this_property": ["HSE06 single point with band energies (24 atoms, 20 k-points, bands at 8 k-points, spin-polarised): 85 s on 16 vCPUs (Intel Xeon).", "PBEsol+U single point (24 atoms, 8 k-points, spin-polarised): 12 s on 4 vCPUs (Intel Xeon).", "PBEsol+U single point (24 atoms, 8 k-points, spin-polarised): 5 s on 16 vCPUs (Intel Xeon).", "HSE06 single point with band energies, 2 runs (24 atoms, 20 k-points, bands at 8 k-points, spin-polarised): 9.1 min each on 16 vCPUs (Intel Xeon).", "PBEsol+U search for the lowest filling of the orbitals (24 atoms, 8 k-points, spin-polarised, light settings): 88 s on 4 vCPUs (Intel Xeon).", "Together these used 5.4 vCPU-hours."]}}